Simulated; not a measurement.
{"series": "Guests making the same hops into vacancies of amorphous TiB₂: hop 2, between sites of Ti", "what_changes": "the guest", "about": "These values are gathered from the members' own records, and the series may have further members that aren't given here. A pair of members is compared in the methods that have both. The methods disagree on it if two put it in opposite orders, each by more than any stated margin, and it's otherwise too close to tell if one is within that margin. Signs are counted likewise. A percentage is null where the mean size is within the margin. Agreement between methods doesn't show that they're right.", "quantities": [{"quantity": "the energy of putting the guest on that site, against both elements, in eV", "methods_and_checks": ["Plane-wave PAW DFT, on paths that a learned potential proposed, in cells of 100 to 120 atoms that learned potentials quenched. The other methods are single points on them, and PBEsol's and RPBE's are scaled to their own volumes. This sort of host hasn't been checked. In metallic glasses, changes between guests in the main method's mean activation over the host's own atom missed those in measured activation energies of diffusion by 105% of their size. Sites differ, and one guest's barriers in one host scatter by a median 60% of their mean."], "members": [{"member": "Li", "r²SCAN": 1.56, "PBEsol": 1.71, "RPBE": 1.49}, {"member": "Be", "r²SCAN": 2.36, "PBEsol": 2.44, "RPBE": 2.17}, {"member": "B", "note": "With no vacancy beside it, the guest slid 1.0 Å off the site.", "r²SCAN": 3.42, "PBEsol": 3.35, "RPBE": 3.18}, {"member": "Na", "r²SCAN": 2.82, "PBEsol": 3.08, "RPBE": 2.93}, {"member": "Mg", "r²SCAN": 1.76, "PBEsol": 1.8, "RPBE": 1.71}, {"member": "Al", "r²SCAN": 2.07, "PBEsol": 1.98, "RPBE": 1.92}, {"member": "P", "r²SCAN": 3.79, "PBEsol": 3.44, "RPBE": 3.56}, {"member": "K", "r²SCAN": 4.96, "PBEsol": 5.0, "RPBE": 5.15}, {"member": "V", "r²SCAN": 0.72, "PBEsol": 0.7, "RPBE": 0.65}, {"member": "Cr"}, {"member": "Mn"}, {"member": "Fe"}, {"member": "Co"}, {"member": "Ni"}, {"member": "Cu", "r²SCAN": 2.29, "PBEsol": 2.3, "RPBE": 2.14}, {"member": "Zn", "r²SCAN": 2.43, "PBEsol": 2.38, "RPBE": 2.32}, {"member": "Ga", "r²SCAN": 2.61, "PBEsol": 2.42, "RPBE": 2.45}, {"member": "Ge", "r²SCAN": 2.94, "PBEsol": 2.6, "RPBE": 2.73}, {"member": "Y", "r²SCAN": 0.88, "PBEsol": 0.85, "RPBE": 0.85}, {"member": "Zr", "r²SCAN": 0.05, "PBEsol": 0.03, "RPBE": 0.03}, {"member": "Nb", "r²SCAN": 0.57, "PBEsol": 0.54}, {"member": "Mo", "r²SCAN": 1.2, "PBEsol": 1.08, "RPBE": 1.03}, {"member": "Ru", "r²SCAN": 1.13, "PBEsol": 1.09, "RPBE": 0.99}, {"member": "Rh", "r²SCAN": 0.98, "PBEsol": 0.96, "RPBE": 0.86}, {"member": "Pd", "r²SCAN": 1.53, "PBEsol": 1.36, "RPBE": 1.38}, {"member": "Ag", "r²SCAN": 3.12, "PBEsol": 2.9, "RPBE": 2.95}, {"member": "In", "r²SCAN": 3.27, "PBEsol": 3.14, "RPBE": 3.28}, {"member": "Sn", "r²SCAN": 3.57, "PBEsol": 3.27, "RPBE": 3.41}, {"member": "Sb", "r²SCAN": 4.13, "PBEsol": 3.71, "RPBE": 3.87}, {"member": "La", "r²SCAN": 2.39, "PBEsol": 2.28}, {"member": "Hf", "r²SCAN": 0.11, "PBEsol": 0.09, "RPBE": 0.12}, {"member": "Ta", "r²SCAN": 0.7, "PBEsol": 0.64, "RPBE": 0.61}, {"member": "W", "r²SCAN": 1.59, "PBEsol": 1.42, "RPBE": 1.39}, {"member": "Re", "r²SCAN": 1.47, "PBEsol": 1.39, "RPBE": 1.33}, {"member": "Ir", "r²SCAN": 1.24, "PBEsol": 1.22, "RPBE": 1.11}, {"member": "Pt", "r²SCAN": 1.28, "PBEsol": 1.17, "RPBE": 1.15}, {"member": "Au", "r²SCAN": 2.8, "PBEsol": 2.55, "RPBE": 2.61}, {"member": "Bi", "r²SCAN": 4.99, "PBEsol": 4.56, "RPBE": 4.7}]}, {"quantity": "the guest's binding to the vacancy, positive where they attract, in eV", "methods_and_checks": ["Plane-wave PAW DFT, on paths that a learned potential proposed, in cells of 100 to 120 atoms that learned potentials quenched. The other methods are single points on them, and PBEsol's and RPBE's are scaled to their own volumes. This sort of host hasn't been checked. In metallic glasses, changes between guests in the main method's mean activation over the host's own atom missed those in measured activation energies of diffusion by 105% of their size. Sites differ, and one guest's barriers in one host scatter by a median 60% of their mean."], "members": [{"member": "Li", "r²SCAN": 0.12, "PBEsol": 0.11, "RPBE": 0.11}, {"member": "Be", "note": "Its record lists a doubt.", "r²SCAN": 0.23, "PBEsol": 0.26, "RPBE": 0.21}, {"member": "B", "note": "The guest's places with and without the vacancy are 1.3 Å apart, so the difference between two sites might count as binding."}, {"member": "Na", "r²SCAN": 0.14, "PBEsol": 0.11, "RPBE": 0.14}, {"member": "Mg", "r²SCAN": 0.13, "PBEsol": 0.12, "RPBE": 0.13}, {"member": "Al", "note": "Its record lists a doubt.", "PBEsol": 0.43}, {"member": "P", "note": "The guest's places with and without the vacancy are 1.0 Å apart, so the difference between two sites might count as binding."}, {"member": "K", "r²SCAN": 0.29, "PBEsol": 0.26, "RPBE": 0.3}, {"member": "V", "PBEsol": 0.06}, {"member": "Cr"}, {"member": "Mn"}, {"member": "Fe"}, {"member": "Co"}, {"member": "Ni"}, {"member": "Cu", "note": "Its record lists a doubt.", "r²SCAN": 0.27, "PBEsol": 0.33, "RPBE": 0.27}, {"member": "Zn", "note": "Its record lists a doubt.", "r²SCAN": 0.28, "PBEsol": 0.25, "RPBE": 0.27}, {"member": "Ga", "note": "Its record lists a doubt.", "PBEsol": 0.59, "RPBE": 0.58}, {"member": "Ge", "note": "Its record lists a doubt.", "r²SCAN": 0.58, "PBEsol": 0.5, "RPBE": 0.5}, {"member": "Y", "r²SCAN": 0.1, "PBEsol": 0.07, "RPBE": 0.09}, {"member": "Zr", "r²SCAN": 0.01, "PBEsol": 0.0, "RPBE": 0.0}, {"member": "Nb", "PBEsol": 0.02, "RPBE": 0.02}, {"member": "Mo", "PBEsol": 0.06, "RPBE": 0.03}, {"member": "Ru", "r²SCAN": 0.06, "PBEsol": 0.09, "RPBE": 0.05}, {"member": "Rh", "note": "Its record lists a doubt.", "r²SCAN": 0.14, "PBEsol": 0.17, "RPBE": 0.14}, {"member": "Pd", "note": "Its record lists a doubt.", "r²SCAN": 0.23, "PBEsol": 0.23, "RPBE": 0.24}, {"member": "Ag", "note": "Its record lists a doubt.", "r²SCAN": 0.43, "PBEsol": 0.36, "RPBE": 0.42}, {"member": "In", "note": "Its record lists a doubt.", "r²SCAN": 0.67, "PBEsol": 0.57, "RPBE": 0.61}, {"member": "Sn", "note": "Its record lists a doubt.", "r²SCAN": 0.83, "PBEsol": 0.64, "RPBE": 0.73}, {"member": "Sb", "note": "Its record lists a doubt.", "r²SCAN": 0.92, "PBEsol": 0.72, "RPBE": 0.8}, {"member": "La", "r²SCAN": 0.31, "PBEsol": 0.28, "RPBE": 0.27}, {"member": "Hf", "r²SCAN": 0.01, "PBEsol": 0.01, "RPBE": 0.01}, {"member": "Ta", "r²SCAN": 0.06, "PBEsol": 0.05, "RPBE": 0.05}, {"member": "W", "r²SCAN": 0.08, "PBEsol": 0.09, "RPBE": 0.06}, {"member": "Re", "r²SCAN": -0.01, "PBEsol": 0.05, "RPBE": 0.0}, {"member": "Ir", "note": "Its record lists a doubt.", "r²SCAN": 0.19, "PBEsol": 0.23, "RPBE": 0.19}, {"member": "Pt", "note": "Its record lists a doubt.", "r²SCAN": 0.37, "PBEsol": 0.46, "RPBE": 0.37}, {"member": "Au", "note": "Its record lists a doubt.", "r²SCAN": 0.54, "PBEsol": 0.47, "RPBE": 0.53}, {"member": "Bi", "note": "Its record lists a doubt.", "r²SCAN": 0.8, "PBEsol": 0.7, "RPBE": 0.71}]}, {"quantity": "the hop's barrier, in eV", "methods_and_checks": ["Plane-wave PAW DFT, on paths that a learned potential proposed, in cells of 100 to 120 atoms that learned potentials quenched. The other methods are single points on them, and PBEsol's and RPBE's are scaled to their own volumes. This sort of host hasn't been checked. In metallic glasses, changes between guests in the main method's mean activation over the host's own atom missed those in measured activation energies of diffusion by 105% of their size. Sites differ, and one guest's barriers in one host scatter by a median 60% of their mean."], "members": [{"member": "Li", "r²SCAN": 0.58, "PBEsol": 0.41, "RPBE": 0.56}, {"member": "Be", "note": "Its record lists a doubt.", "r²SCAN": 0.28, "PBEsol": 0.03, "RPBE": 0.24}, {"member": "B", "note": "Its record lists a doubt.", "r²SCAN": 0.76, "RPBE": 0.74}, {"member": "Na", "r²SCAN": 0.78, "PBEsol": 0.62, "RPBE": 0.71}, {"member": "Mg", "r²SCAN": 0.69, "PBEsol": 0.63, "RPBE": 0.7}, {"member": "Al", "note": "Its record lists a doubt.", "r²SCAN": 0.52, "PBEsol": 0.79, "RPBE": 0.61}, {"member": "P", "note": "Its record lists a doubt.", "r²SCAN": 0.28, "PBEsol": 0.29, "RPBE": 0.28}, {"member": "K", "r²SCAN": 1.15, "PBEsol": 0.99, "RPBE": 1.0}, {"member": "Ti", "r²SCAN": 1.49, "PBEsol": 1.47}, {"member": "V", "PBEsol": 1.73, "RPBE": 1.63}, {"member": "Cr"}, {"member": "Mn"}, {"member": "Fe"}, {"member": "Co"}, {"member": "Ni"}, {"member": "Cu", "note": "Its record lists a doubt.", "r²SCAN": 0.19, "PBEsol": 0.29, "RPBE": 0.18}, {"member": "Zn", "note": "Its record lists a doubt.", "r²SCAN": 0.73, "PBEsol": 0.72, "RPBE": 0.71}, {"member": "Ga", "note": "Its record lists a doubt.", "r²SCAN": 1.11, "PBEsol": 0.97, "RPBE": 1.03}, {"member": "Ge", "note": "Its record lists a doubt.", "r²SCAN": 1.35, "PBEsol": 1.07, "RPBE": 1.14}, {"member": "Y", "r²SCAN": 1.15, "PBEsol": 1.13, "RPBE": 1.15}, {"member": "Zr", "r²SCAN": 1.51, "PBEsol": 1.49, "RPBE": 1.54}, {"member": "Nb", "r²SCAN": 1.83, "PBEsol": 1.77, "RPBE": 1.84}, {"member": "Mo", "PBEsol": 1.98, "RPBE": 1.99}, {"member": "Ru", "r²SCAN": 1.11, "PBEsol": 1.12, "RPBE": 1.13}, {"member": "Rh", "note": "Its record lists a doubt.", "r²SCAN": 0.82, "PBEsol": 0.81, "RPBE": 0.8}, {"member": "Pd", "note": "Its record lists a doubt.", "r²SCAN": 0.39, "PBEsol": 0.53, "RPBE": 0.39}, {"member": "Ag", "note": "Its record lists a doubt.", "r²SCAN": 0.75, "PBEsol": 0.83, "RPBE": 0.75}, {"member": "In", "note": "Its record lists a doubt.", "r²SCAN": 1.09, "PBEsol": 1.22, "RPBE": 1.07}, {"member": "Sn", "note": "Its record lists a doubt.", "r²SCAN": 1.48, "PBEsol": 1.54, "RPBE": 1.39}, {"member": "Sb", "note": "Its record lists a doubt.", "r²SCAN": 1.25, "PBEsol": 0.98, "RPBE": 1.03}, {"member": "La", "r²SCAN": 1.24, "PBEsol": 1.28, "RPBE": 1.21}, {"member": "Hf", "r²SCAN": 1.58, "PBEsol": 1.55, "RPBE": 1.6}, {"member": "Ta", "r²SCAN": 1.99, "PBEsol": 1.91, "RPBE": 1.98}, {"member": "W", "PBEsol": 2.19, "RPBE": 2.2}, {"member": "Re", "r²SCAN": 1.46, "PBEsol": 1.61, "RPBE": 1.52}, {"member": "Ir", "note": "Its record lists a doubt.", "r²SCAN": 0.79, "PBEsol": 0.79, "RPBE": 0.78}, {"member": "Pt", "note": "Its record lists a doubt.", "r²SCAN": 0.44, "PBEsol": 0.66, "RPBE": 0.44}, {"member": "Au", "note": "Its record lists a doubt.", "r²SCAN": 1.63, "PBEsol": 1.58, "RPBE": 1.54}, {"member": "Bi", "note": "Its record lists a doubt.", "r²SCAN": 1.27, "PBEsol": 1.4, "RPBE": 1.23}]}, {"quantity": "the energy of forming the vacancy beside the guest and making the hop, over that for the host's own atom, in eV", "methods_and_checks": ["Plane-wave PAW DFT, on paths that a learned potential proposed, in cells of 100 to 120 atoms that learned potentials quenched. The other methods are single points on them, and PBEsol's and RPBE's are scaled to their own volumes. This sort of host hasn't been checked. In metallic glasses, changes between guests in the main method's mean activation over the host's own atom missed those in measured activation energies of diffusion by 105% of their size. Sites differ, and one guest's barriers in one host scatter by a median 60% of their mean."], "members": [{"member": "Li", "r²SCAN": -1.03, "PBEsol": -1.17, "RPBE": -1.04}, {"member": "Be", "note": "Its record lists a doubt.", "r²SCAN": -1.44, "PBEsol": -1.69, "RPBE": -1.47}, {"member": "B", "note": "The guest's places with and without the vacancy are 1.3 Å apart, so the difference between two sites might count as binding."}, {"member": "Na", "r²SCAN": -0.85, "PBEsol": -0.96, "RPBE": -0.92}, {"member": "Mg", "r²SCAN": -0.93, "PBEsol": -0.96, "RPBE": -0.92}, {"member": "Al", "note": "Its record lists a doubt.", "r²SCAN": -1.33, "PBEsol": -1.1, "RPBE": -1.24}, {"member": "P", "note": "The guest's places with and without the vacancy are 1.0 Å apart, so the difference between two sites might count as binding."}, {"member": "K", "r²SCAN": -0.63, "PBEsol": -0.73, "RPBE": -0.79}, {"member": "V", "PBEsol": 0.21, "RPBE": 0.09}, {"member": "Cr"}, {"member": "Mn"}, {"member": "Fe"}, {"member": "Co"}, {"member": "Ni"}, {"member": "Cu", "note": "Its record lists a doubt.", "r²SCAN": -1.57, "RPBE": -1.58}, {"member": "Zn", "note": "Its record lists a doubt.", "r²SCAN": -1.04, "PBEsol": -1.0, "RPBE": -1.06}, {"member": "Ga", "note": "Its record lists a doubt.", "r²SCAN": -1.06, "PBEsol": -1.09, "RPBE": -1.05}, {"member": "Ge", "note": "Its record lists a doubt.", "r²SCAN": -0.72, "PBEsol": -0.89, "RPBE": -0.86}, {"member": "Y", "r²SCAN": -0.44, "PBEsol": -0.41, "RPBE": -0.43}, {"member": "Zr", "r²SCAN": 0.02, "PBEsol": 0.02}, {"member": "Nb", "r²SCAN": 0.31, "PBEsol": 0.29, "RPBE": 0.32}, {"member": "Mo", "PBEsol": 0.46, "RPBE": 0.47}, {"member": "Ru", "r²SCAN": -0.43, "PBEsol": -0.43, "RPBE": -0.42}, {"member": "Rh", "note": "Its record lists a doubt.", "r²SCAN": -0.8, "PBEsol": -0.82, "RPBE": -0.83}, {"member": "Pd", "note": "Its record lists a doubt.", "r²SCAN": -1.33, "PBEsol": -1.17, "RPBE": -1.34}, {"member": "Ag", "note": "Its record lists a doubt.", "r²SCAN": -1.16, "PBEsol": -1.0, "RPBE": -1.17}, {"member": "In", "note": "Its record lists a doubt.", "r²SCAN": -1.07, "PBEsol": -0.82, "RPBE": -1.03}, {"member": "Sn", "note": "Its record lists a doubt.", "r²SCAN": -0.84, "PBEsol": -0.57, "RPBE": -0.84}, {"member": "Sb", "note": "Its record lists a doubt.", "r²SCAN": -1.16, "PBEsol": -1.21, "RPBE": -1.27}, {"member": "La", "r²SCAN": -0.56, "PBEsol": -0.46, "RPBE": -0.56}, {"member": "Hf", "r²SCAN": 0.08, "PBEsol": 0.07, "RPBE": 0.09}, {"member": "Ta", "r²SCAN": 0.45, "PBEsol": 0.4, "RPBE": 0.44}, {"member": "W", "PBEsol": 0.63, "RPBE": 0.64}, {"member": "Re", "r²SCAN": -0.02, "PBEsol": 0.1, "RPBE": 0.03}, {"member": "Ir", "note": "Its record lists a doubt.", "r²SCAN": -0.89, "PBEsol": -0.91, "RPBE": -0.9}, {"member": "Pt", "note": "Its record lists a doubt.", "r²SCAN": -1.42, "PBEsol": -1.27, "RPBE": -1.42}, {"member": "Au", "note": "Its record lists a doubt.", "r²SCAN": -0.4, "PBEsol": -0.36, "RPBE": -0.49}, {"member": "Bi", "note": "Its record lists a doubt.", "r²SCAN": -1.02, "PBEsol": -0.76, "RPBE": -0.98}]}]}